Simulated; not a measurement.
{"formula": "SrCoZn2Ga", "space_group": "P4/mmm", "property": "surface energy and work function", "of": {"face": "(1 1 0)", "terminations": ["2 Zn, with SrCoGa at 1.65 Å beneath it as cut", "SrCoGa, with 2 Zn at 1.65 Å beneath it as cut"]}, "method": {"name": "r²SCAN on a slab", "program": "dft", "known_error": "In our r²SCAN tests on four faces of Fe and Ni, work functions were 0.25 to 1.0 eV too low, and Fe's mean surface energy matched measurement; other magnets' are untested."}, "notes": ["The slab was started in the crystal's magnetic order, and no other was tried at the face.", "The surface stress is rough: in our test on one face of a metal, it went from 0.8 to 1.9 N/m with the mesh and the thickness.", "The moments are sizes, for each element's outermost atoms, however deep those lie. Each is within a sphere whose radius is about 0.4 of its atom's shortest bond, so a change in that bond at the face changes the value by that alone.", "The cut breaks 13.4 Sr–Zn (3.26 Å), 6.7 Co–Zn (2.34 Å) and 6.7 Sr–Ga (3.30 Å) bonds per nm², for the two new faces together.", "The slab's two sides differ, so its energy and stress are their means, and any pair of numbers is in the order of the terminations.", "The slab is bare and stoichiometric. A learned potential (PET-OMat) chose its cut and starting positions, from which r²SCAN relaxed it, with its middle held. A reconstruction may have been missed, and no other thickness was tried.", "The remaining notes are on the crystal's structure and ground state.", "r²SCAN puts the magnetic metals Cr, Fe and Co too low in energy beside many of their compounds, so one that has been made can seem unstable, most of all where that element is among its competing phases.", "r²SCAN can give a metal moments that are too large, or that the real one lacks, and can choose the wrong order."], "values": {"mean_surface_energy_J_per_m2": 1.08, "work_function_eV": [3.71, 3.16], "mean_tensile_surface_stress_averaged_over_directions_N_per_m": 0.5, "outer_atoms_move_out_from_slab_middle_A": [{"Zn": -0.24}, {"Sr": 0.13, "Co": -0.07, "Ga": 0.07}], "moment_within_spheres_of_topmost_atoms_μB": [{"Co": 0.73}, {"Co": 1.49}], "their_moment_within_spheres_in_the_crystal_μB": [{"Co": 0.86}, {"Co": 0.86}]}, "structure": {"cell": {"a": 4.67, "c": 4.536}, "sites": [["Sr", "1a", 0, 0, 0], ["Co", "1d", 0.5, 0.5, 0.5], ["Zn", "2e", 0, 0.5, 0.5], ["Ga", "1c", 0.5, 0.5, 0]], "relaxed_in": "r²SCAN", "starting_structure": "a calculated one from the Alexandria database", "slab": {"atoms": 40, "thickness_A": 13.2, "surface_cell": {"a": 6.6, "b": 9.07, "gamma": 90.0}}}, "ground_state": {"method": "r²SCAN", "program": "dft", "energy_above_hull_meV_per_atom": 102, "magnetic_order": "antiferromagnetic"}, "notes_on_the_results": {"notes": ["Another cut of this face gives 1.03 J/m²."]}, "run_times": {"this_property": ["The learned potential PET-OMat, first guess at the structure, which DFT may not use (10 atoms): 10 s on 4 vCPUs (AMD EPYC).", "The learned potential PET-OMat, screening and relaxations of candidate slabs, 3 runs (at most 96 atoms): from 84 s (1 face) to 6.3 min (12 faces) on 16 vCPUs (AMD EPYC), summing to 9.3 min.", "r²SCAN relaxation in a fixed cell, 6 runs (spin-polarised, cell with vacuum): from 34 s to 3.3 min (both of those: 30 atoms, 36 k-points, 4 steps) on 16 vCPUs, summing to 11 min.", "r²SCAN single point, 9 runs (spin-polarised): from 50 s (10 atoms, 1,215 k-points) to 5.2 min (30 atoms, 81 k-points, cell with vacuum) on 16 vCPUs, summing to 20 min.", "Together these used 11 vCPU-hours.", "These runs were for 6 cuts of its faces together."]}}